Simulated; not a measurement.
{"formula": "AgIO2F2", "space_group": "Cmcm", "property": "orbital make-up of the electronic states", "method": {"name": "r²SCAN+rVV10, with Löwdin's projections of the states", "program": "our DFT code", "known_error": "In our tests on 61 crystals, our DFT code and VASP agreed within 0.05 eV on a centre and 1 point on a share nine times in ten, but another choice of orbitals often changes a share by 10 to 60% of itself, and typically moves a centre by 0.1 eV, or by 0.3 for an early metal's d and 0.7 for a metal's p."}, "notes": ["Our DFT code projects the states on free atoms' orbitals, made orthogonal by Löwdin's method, and our own script averages over energy, so counts and shares are approximate.", "A shell's centre is the mean energy of the middle 80% of its filled states, over all its element's atoms, and its marks are the means around their 10% and 90% points. Its count includes its share of the bonds, so a formally empty shell has one too.", "What a shell has below the lowest energy that is counted, as in the 2s bands of N, O and F, is left out, so its count can be short.", "Energies are from the valence-band top, and states are counted down to −12 eV. A shell may have gaps between its marks, so its centre is a mean and needn't be a level. Weight in a distant band can pull a mark far out, and the centre too.", "The shares of the highest filled and the lowest empty state are means over any states that are degenerate with them. Those within 0.3 eV can differ, since a flatter band nearby can outweigh that state.", "The rest of the states lies in shells that aren't named, such as most elements' outer s, or in no orbital, as between the atoms. At the lowest empty state it is so large that the named shells are a poor description. Most metals' empty p shells aren't projected on, so their neighbours' counts and shares take in part of that weight.", "These states are calculated without spin–orbit coupling, which would split I 5p.", "The remaining notes are on the crystal's structure and ground state.", "r²SCAN+rVV10 puts Cu's and Ag's filled d levels too high, so such a compound's gap is typically 1 to 2 eV too narrow, and can close.", "With spin–orbit coupling a gap in r²SCAN+rVV10 is usually too narrow, so it needn't be nearer the real one than the gap without."], "structure": {"cell": {"a": 7.491, "b": 7.025, "c": 7.397}, "sites": [["Ag", "4a", 0, 0, 0], ["I", "4c", 0, 0.468, 0.25], ["O", "8f", 0, 0.3081, 0.0605], ["F", "8g", 0.2311, 0.9617, 0.25]], "relaxed_in": "r²SCAN+rVV10", "starting_structure": "a calculated one, made by putting other elements into a structure from the Materials Project or the Crystallography Open Database and relaxing it with the learned potential PET-OMat"}, "values": {"filled_shells": {"Ag 4d": {"electrons_per_atom": 9.9, "centre_eV": -1.26, "lower_mark_eV": -3.1, "upper_mark_eV": -0.4}, "I 5p": {"electrons_per_atom": 2.1, "centre_eV": -6.34, "lower_mark_eV": -7.9, "upper_mark_eV": -2.3}, "O 2p": {"electrons_per_atom": 4.8, "centre_eV": -3.58, "lower_mark_eV": -6.8, "upper_mark_eV": -1.6}, "F 2p": {"electrons_per_atom": 5.5, "centre_eV": -4.75, "lower_mark_eV": -7.1, "upper_mark_eV": -3.0}}, "shares_within_0.3_eV_of_the_valence_band_top_percent": {"Ag 4d": 66, "O 2p": 18, "F 2p": 5, "I 5p": 3, "the rest": 8}, "shares_within_0.3_eV_of_the_conduction_band_bottom_percent": {"I 5p": 42, "O 2p": 15, "F 2p": 9, "Ag 4d": 1, "the rest": 33}, "shares_of_the_highest_filled_state_percent": {"Ag 4d": 64, "O 2p": 24, "F 2p": 5, "I 5p": 3, "the rest": 4}, "shares_of_the_lowest_empty_state_percent": {"I 5p": 28, "O 2p": 19, "F 2p": 5, "Ag 4d": 4, "the rest": 44}}, "ground_state": {"method": "r²SCAN+rVV10", "program": "our DFT code", "energy_above_hull_meV_per_atom": 0, "magnetic_order": "none"}, "run_times": {"this_property": ["Our DFT code, r²SCAN+rVV10 single point with density of states (12 atoms, 100 k-points, 968-point k-mesh for the density of states): 25 s on 16 vCPUs (Intel Xeon)."]}}